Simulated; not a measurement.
{"property": "adsorption energy", "adsorbate": "MeNHNH2", "adsorbate_name": "methylhydrazine", "adsorbate_formula": "CH6N2", "surface": "α-cristobalite SiO₂(101) with 4.9 single silanols per nm²", "series": ["Adsorption of the hydrazines on α-cristobalite SiO₂(101) with 4.9 single silanols per nm², changing the alkyl groups", "Adsorption of MeNHNH2 on the metals, nitrides and oxides that meet in selective deposition, changing the surface"], "definition": "The energy of the slab with one adsorbate, less those of the relaxed clean slab and the free adsorbate, so that a negative one means binding. It has no zero-point, thermal or spin–orbit term.", "method": "Plane-wave PAW DFT, with a dipole correction and Gaussian smearing of 0.01 eV, extrapolated to none. r²SCAN+rVV10 relaxed the slabs at a cutoff of 570 eV with the Γ point. rev-vdW-DF2, RPBE-D3, HSE06-D3 and ωB97M-V are self-consistent single points on those structures, at 510 eV (570 for ωB97M-V). D3 is the dftd3 library's, with zero damping for RPBE and Becke–Johnson damping for HSE06. The free adsorbate is in a box, at Γ, relaxed from a conformer that the learned potential OrbMol chose. The DFT code's cutoffs are the middle of a smooth edge, and its single points have its search for lower electronic states. The slab's runs have no spin, and that with the adsorbate was tested for a magnetic state.", "slab": "The slab was cut from the bulk crystal, with two sheets of tetrahedra. Its lowest layers are held at the bulk's places, and their cut bonds are capped with H. Its top was annealed with the learned potential PET-MAD-S 1.6, and r²SCAN+rVV10 then chose among several forms. Its cell has 64 O, 32 Si and 16 H, and one adsorbate on one side, which is 0.61 per nm².", "search": "The learned potential PET-MAD with D3 proposed poses from 80 starts and 48 further moves. DFT took a few steps in 10 trials, and went on to relax 4. The search was for the whole molecule, and didn't look for its reactions, whose products may lie much lower. Starts were put in contact, so a barrier may lie between the gas and a structure here.", "known_errors": "Against 14 measured energies of small molecules on hydroxylated silica, r²SCAN+rVV10 failed our check. It missed them by 0.51 eV on average (95% of their mean), mostly binding too strongly, and changes between like cases by 0.30 eV (326%). The other methods' errors in the energies were 83% in rev-vdW-DF2, 78% in RPBE-D3, 101% in HSE06-D3 and 93% in ωB97M-V. All but one of those cases set a powder against the best site of a small patch of glass, which has deep hollows and strained Si. They leave out additions across a Si–O bond, by a rule made after the first results. On quartz, the one crystal, r²SCAN+rVV10's error was 5%. In 76 adsorptions of molecules on silicon and, less often, its oxide and nitride, mostly weak ones, the mean differences from our values corrected to CCSD(T) were 8% (0.05 eV) for r²SCAN+rVV10, 10% for rev-vdW-DF2, 12% for ωB97M-V, 15% for RPBE-D3 and 17% for HSE06-D3. In 70 random cases, two searches that were at least as thorough as this one differed by over 0.05 eV in five (by up to 1.2 eV, or about 50%), and in a sixth only one of them found a minimum with the molecule whole. So a lower structure is missed in a few per cent or more. In 25 cases, 1.3 to 2 times the area moved the energy by 0.02 eV on average (1%), and 0.19 at most. In 27 cases on nine crystalline faces, a slab half as thick again moved it by 0.01 eV on average (1%) and 0.08 at most, but on rutile TiO₂(110) the thickness moved it by up to 0.3 eV (12%).", "adsorption_energy_eV": {"r²SCAN+rVV10": -1.01, "rev-vdW-DF2": -0.98, "RPBE-D3": -0.91, "HSE06-D3": -1.0, "ωB97M-V": -0.91}, "agreement": "The 5 functionals agree on the sign. They span 0.10 eV, or 10% of r²SCAN+rVV10's value.", "log10_of_the_desorption_rate_per_s": {"about": "Only an estimate, which takes the binding energy for the barrier. Its prefactor of 1e16 per second is assumed, and could be off by two or three powers of ten. Each 0.1 eV of error in the energy is about another, and r²SCAN+rVV10 mostly binds too strongly, so the true rate is probably higher, and may lie outside the range. A reaction may come first.", "150 °C": {"r²SCAN+rVV10": 4, "range_over_the_functionals": [4, 5]}, "300 °C": {"r²SCAN+rVV10": 7, "range_over_the_functionals": [7, 8]}}, "in_r²SCAN+rVV10": {"geometry": {"about": "A bond here is a distance within 0.4 Å of the sum of two covalent radii, or 0.3 Å with H.", "binding": "No atom of it is within bonding distance of the surface. It donates 1 hydrogen bond and accepts 2 hydrogen bonds.", "hydrogen_bonds_ang": [{"surface O–H···N": 1.69}, {"surface O–H···N": 1.73}, {"adsorbate N–H···O": 2.05}], "height_of_its_lowest_N_over_the_outermost_O_ang": 1.15, "its_most_changed_bonds_free_and_adsorbed_ang": {"C–N": [[1.452, 1.462]]}, "largest_move_in_the_slab_but_for_H_ang": {"O": 0.49}, "shortest_distance_to_its_periodic_images_ang": 9.65}, "parts_of_the_energy_eV": {"straining_the_slab": 0.33, "straining_the_adsorbate": 0.03, "joining_the_two_in_those_shapes": -1.37}, "rVV10's_term_within_the_whole_eV": -0.18, "bader_charges_e": {"net_on_the_adsorbate's_atoms": 0.12, "at_its_closest_bonds_before_and_after": {"adsorbate N (which had bonds to 1 C, 1 H and 1 N)": [-0.68, -0.73], "surface H (which had bonds to 1 O)": [0.62, 0.63], "adsorbate N (which had bonds to 2 H and 1 N)": [-0.69, -0.71], "adsorbate H (which had bonds to 1 N)": [0.35, 0.41]}}, "dipole_of_the_free_adsorbate_debye": 1.71, "shift_of_the_vacuum_level_on_adsorption_eV": -0.64, "other_relaxed_structures": [{"binding": "No atom of it is within bonding distance of the surface. It donates 1 hydrogen bond and accepts 2 hydrogen bonds.", "energy_from_the_same_zero_eV": -0.94}, {"binding": "No atom of it is within bonding distance of the surface. It accepts 1 hydrogen bond.", "energy_from_the_same_zero_eV": -0.83}], "structure": {"about": "In Å, from the slab's nearest atom, with z along the outward normal.", "cell_ang": [[12.857, 0.0, 0.0], [-2.052, 12.692, 0.0], [0.0, 0.0, 29.0]], "adsorbate": ["C 2.34 -0.14 1.37", "N 1.35 -0.85 0.57", "N 1.04 -2.16 1.06", "H 1.92 0.09 2.35", "H 3.26 -0.73 1.49", "H 2.58 0.80 0.86", "H 1.72 -1.00 -0.36", "H 1.90 -2.65 1.29", "H 0.49 -2.06 1.90"], "nearest_atoms_of_the_slab": ["H 0.00 0.00 0.00", "H 0.10 -2.91 -0.19", "O 2.19 -1.29 -2.34", "O 3.37 -2.89 -0.60", "H 3.35 -3.86 -0.62", "O -0.69 0.52 -0.52", "O -0.58 -3.21 -0.85", "Si 3.53 -2.15 -2.04", "Si 0.98 -1.30 -3.43", "Si -0.29 1.11 -1.96", "O 0.00 -0.06 -3.05", "O 1.01 2.08 -1.90", "O 4.77 -1.12 -1.94", "O 0.19 -2.70 -3.37", "O 3.52 2.24 -2.62"]}}, "orbital_levels_from_the_vacuum_eV": {"about": "A thin slab's edges differ from a thick crystal's, and may be those of either face. An empty level within 1.2 eV of the vacuum is left out.", "r²SCAN+rVV10": {"clean_slab_over_the_whole_zone": {"highest_filled": -8.31, "lowest_empty": -1.59}, "free_adsorbate": {"highest_filled": -5.63}, "with_the_adsorbate_on_the_mesh": {"highest_filled": -6.69, "shares_of_those_on_the_adsorbate": [0.79]}}, "HSE06": {"clean_slab_over_the_whole_zone": {"highest_filled": -9.17, "lowest_empty": -1.4}, "free_adsorbate": {"highest_filled": -6.46}, "with_the_adsorbate_on_the_mesh": {"highest_filled": -7.46, "shares_of_those_on_the_adsorbate": [0.8]}}}, "runs_below": "They are those on the slab with its adsorbate, and any that ran out of memory. The references' had like inputs, and are left out with their warnings. The first steps were stopped after six on purpose, which the DFT code can call a failure.", "run_times": ["search for poses with the learned potential PET-MAD-S 1.6.0 and D3 (121 atoms): 1,484 s on 16 vCPUs (AMD EPYC).", "r²SCAN+rVV10 first steps from several poses in the DFT code, 3 runs (121 atoms): 249 to 408 s each on 8 vCPUs (AMD EPYC).", "r²SCAN+rVV10 relaxation, 4 runs (121 atoms): 50 to 167 s each on 8 vCPUs (AMD EPYC).", "r²SCAN+rVV10 single point, 3 runs (121 atoms): 139 to 290 s each on 8 vCPUs (AMD EPYC).", "rev-vdW-DF2 and RPBE single points (121 atoms): 55 s on 8 vCPUs (AMD EPYC).", "HSE06 single point (121 atoms): 13 s on one H200.", "ωB97M-V single point (121 atoms): 27 s on one H200."]}